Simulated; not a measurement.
{"formula": "Li5TlO4", "space_group": "P4_2/nmc", "property": "band gap", "method": {"name": "HSE06, without phonons or spin–orbit coupling, but for the values that name the coupling", "program": "dft", "known_error": "In our tests on 150 semiconductors to which it gave 1 to 4 eV, HSE06 missed the measured gap by 0.3 eV on average, and was up to about 1 eV too narrow in ionic ones."}, "notes": ["The change that spin–orbit coupling makes to the gap is from HSE06 made self-consistent with it."], "values": {"band_gap_eV": 3.3, "gap_type": "direct", "valence_top_at": "Γ", "conduction_bottom_at": "Γ", "least_direct_gap_eV": 3.3, "band_gap_with_spin_orbit_eV": 3.31, "least_direct_gap_with_spin_orbit_eV": 3.31}, "structure": {"origin_choice": 2, "cell": {"a": 13.197, "c": 4.707}, "sites": [["Li", "2a", 0.75, 0.25, 0.75], ["Li", "2b", 0.75, 0.25, 0.25], ["Li", "4d", 0.25, 0.25, 0.1543], ["Li", "8f", -0.0113, 0.0113, 0.25], ["Li", "8f", 0.1204, 0.8796, 0.25], ["Li", "16h", 0.11, 0.1413, 0.6849], ["Tl", "8g", 0.25, 0.5231, 0.7113], ["O", "8g", 0.25, 0.1338, 0.9117], ["O", "8g", 0.25, 0.6359, 0.0238], ["O", "16h", 0.0101, 0.1143, 0.9699]], "relaxed_in": "r²SCAN", "starting_structure": "a measured one from the Crystallography Open Database"}, "ground_state": {"method": "r²SCAN", "program": "dft", "energy_above_hull_meV_per_atom": 0, "band_gap_eV": 2.24, "band_gap_with_spin_orbit_eV": 2.24, "magnetic_order": "none"}, "run_times": {"this_property": ["HSE06 single point with band energies (80 atoms, 12 k-points, bands at 4 k-points): 2.1 min on 32 vCPUs (Intel Xeon).", "HSE06 single point (80 atoms, 4 k-points): 20 s on 16 vCPUs (AMD EPYC).", "HSE06+SOC single point (80 atoms, 4 k-points): 3.4 min on 32 vCPUs (Intel Xeon).", "Together these used 3.0 vCPU-hours."]}}